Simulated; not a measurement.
{"series": "Guests on Si's site in Si2ON2 (Cmc2_1)", "what_changes": "the guest", "about": "These values are gathered from the members' own records, and the series may have further members that aren't given here. A pair of members is compared in the methods that have both. The methods disagree on it if two put it in opposite orders, each by more than any stated margin, and it's otherwise too close to tell if one is within that margin. Signs are counted likewise. A percentage is null where the mean size is within the margin. Agreement between methods doesn't show that they're right.", "quantities": [{"quantity": "the donor level, at which it stops being positive, in eV below the conduction-band bottom", "methods_and_checks": ["Each member is one guest atom in a supercell at one k-point, corrected for the cell's size, and usually by a larger cell in r²SCAN, which in narrow gaps has four. With VASP its structures were searched for in PBEsol and relaxed in r²SCAN, with rVV10 where that is named. The hybrids HSE06 and DD-RSH-CAM, in our DFT code, start mainly from those and from each other's, and r²SCAN's levels are set against HSE06's band edges, so the three aren't independent. Spin–orbit coupling is left out. Where an element has several sites, members may be on different ones. A value that isn't settled is left out, and the members' own records have further doubts. On 104 measured levels r²SCAN was 14% of the gap off on average, which passed our mark. It missed on 3d metals on a site and in Ge. On 105 measured levels HSE06 was 13% of the gap off on average, which passed our mark. It missed on 3d metals on a site, on interstitials and in Ge. On 98 measured levels DD-RSH-CAM was 16% of the gap off on average, which passed our mark. It missed on 3d metals on a site, on interstitials, in Ge, on single acceptors, on interstitial hydrogen and on 3d metals. The tests of the method as it's run here weren't blind: the calculation, and our rules for which values count, were refined after results on those cases had been seen, though nothing was fitted to them. In earlier blind tests against measurement, all three passed our mark on hydrogen and missed it on single donors, and r²SCAN passed it on 3d metals and missed it on single acceptors. A level in the gap is never negative, so the tally of signs says nothing here."], "members": [{"member": "Li", "note": "It is (+1/−1) in HSE06.", "r²SCAN": 5.1, "HSE06": 4.83, "DD-RSH-CAM": 6.03}, {"member": "Be", "note": "None is counted, though there may be one, in r²SCAN. It isn't settled in HSE06 and DD-RSH-CAM."}, {"member": "B", "note": "None is counted, though there may be one, in r²SCAN.", "HSE06": 6.39, "DD-RSH-CAM": 6.89}, {"member": "C", "note": "None is counted, though there may be one, in r²SCAN. It isn't settled in HSE06 and DD-RSH-CAM."}, {"member": "Na", "note": "It isn't settled in r²SCAN and HSE06.", "DD-RSH-CAM": 5.27}, {"member": "Mg", "note": "It is (+2/0) in HSE06. It isn't settled in r²SCAN.", "HSE06": 6.04, "DD-RSH-CAM": 6.75}, {"member": "Al", "note": "None is counted, though there may be one, in r²SCAN.", "HSE06": 6.54, "DD-RSH-CAM": 7.04}, {"member": "P", "note": "It is (+1/−1) in each method.", "r²SCAN": 1.9, "HSE06": 1.92, "DD-RSH-CAM": 2.34}, {"member": "K", "note": "It is (+1/−1) in HSE06. In DD-RSH-CAM a state came from a start with a further trapped hole, which r²SCAN wasn't given. It was also given starting structures that our other runs suggested, which other members may have lacked.", "r²SCAN": 5.32, "HSE06": 4.89, "DD-RSH-CAM": 5.85}, {"member": "Ca", "note": "It isn't settled in r²SCAN and HSE06. In DD-RSH-CAM a state came from a start with a further trapped hole, which r²SCAN wasn't given.", "DD-RSH-CAM": 5.98}, {"member": "Sc", "note": "None is counted, though there may be one, in r²SCAN.", "HSE06": 6.44, "DD-RSH-CAM": 6.95}, {"member": "Ti", "note": "None was found in r²SCAN. It isn't settled in HSE06 and DD-RSH-CAM."}, {"member": "V", "r²SCAN": 4.54, "HSE06": 4.99, "DD-RSH-CAM": 6.3}, {"member": "Cr", "r²SCAN": 5.3, "HSE06": 5.82, "DD-RSH-CAM": 7.09}, {"member": "Mn", "note": "It isn't settled in DD-RSH-CAM.", "r²SCAN": 5.04, "HSE06": 5.59}, {"member": "Fe", "r²SCAN": 5.78, "HSE06": 6.41, "DD-RSH-CAM": 6.91}, {"member": "Co", "r²SCAN": 5.89, "HSE06": 6.48, "DD-RSH-CAM": 6.85}, {"member": "Ni", "r²SCAN": 5.96, "HSE06": 6.16, "DD-RSH-CAM": 6.73}, {"member": "Cu", "r²SCAN": 6.01, "HSE06": 6.02, "DD-RSH-CAM": 6.54}, {"member": "Zn", "note": "It isn't settled in r²SCAN.", "HSE06": 6.16, "DD-RSH-CAM": 6.59}, {"member": "Ga", "note": "None is counted, though there may be one, in r²SCAN.", "HSE06": 6.54, "DD-RSH-CAM": 7.04}, {"member": "Ge", "note": "None was found in r²SCAN. It isn't settled in HSE06 and DD-RSH-CAM."}, {"member": "As", "note": "It is (+1/−1) in each method.", "r²SCAN": 2.98, "HSE06": 2.95, "DD-RSH-CAM": 3.26}, {"member": "Sr", "note": "It is (+2/0) in HSE06. It isn't settled in r²SCAN. In HSE06 and DD-RSH-CAM a state came from a start with a further trapped hole, which r²SCAN wasn't given.", "HSE06": 5.49, "DD-RSH-CAM": 5.94}, {"member": "Y", "note": "It is (+3/0) in HSE06 and DD-RSH-CAM. It isn't settled in r²SCAN.", "HSE06": 5.97, "DD-RSH-CAM": 6.64}, {"member": "Zr", "note": "It rests on a trapped carrier's orbital in r²SCAN. It isn't settled in HSE06.", "r²SCAN": 6.09, "DD-RSH-CAM": 7.2}, {"member": "Nb", "r²SCAN": 3.3, "HSE06": 3.47, "DD-RSH-CAM": 4.16}, {"member": "Mo", "note": "HSE06 isn't given the part of the larger supercell's change that it has already gained.", "r²SCAN": 4.07, "HSE06": 4.28, "DD-RSH-CAM": 5.16}, {"member": "Ru", "r²SCAN": 4.84, "HSE06": 5.15, "DD-RSH-CAM": 6.04}, {"member": "Rh", "r²SCAN": 4.95, "HSE06": 5.26, "DD-RSH-CAM": 6.22}, {"member": "Pd", "r²SCAN": 5.54, "HSE06": 5.96, "DD-RSH-CAM": 6.67}, {"member": "Ag", "r²SCAN": 6.04, "HSE06": 6.2, "DD-RSH-CAM": 6.46}, {"member": "Cd", "note": "It is (+2/0) in HSE06 and DD-RSH-CAM. It isn't settled in r²SCAN.", "HSE06": 5.72, "DD-RSH-CAM": 6.43}, {"member": "In", "note": "None is counted, though there may be one, in r²SCAN.", "HSE06": 6.43, "DD-RSH-CAM": 6.94}, {"member": "Sn", "note": "None was found in r²SCAN. It isn't settled in HSE06 and DD-RSH-CAM."}, {"member": "Sb", "note": "It isn't settled in r²SCAN.", "HSE06": 3.42, "DD-RSH-CAM": 3.81}, {"member": "Ba", "note": "None is counted, though there may be one, in r²SCAN. It isn't settled in HSE06 and DD-RSH-CAM."}, {"member": "La", "note": "None is counted, though there may be one, in r²SCAN. It isn't settled in HSE06 and DD-RSH-CAM."}, {"member": "Ce", "note": "It rests on a trapped carrier's orbital in r²SCAN.", "r²SCAN": 5.72, "HSE06": 6.16, "DD-RSH-CAM": 6.74}, {"member": "Gd", "note": "It is (+3/0) in HSE06 and DD-RSH-CAM. It isn't settled in r²SCAN. Its 4f electrons are held in the core.", "HSE06": 5.88, "DD-RSH-CAM": 6.51}, {"member": "Er", "note": "It is (+3/0) in HSE06 and DD-RSH-CAM. It isn't settled in r²SCAN. Its 4f electrons are held in the core.", "HSE06": 5.98, "DD-RSH-CAM": 6.65}, {"member": "Hf", "note": "It rests on a trapped carrier's orbital in r²SCAN. It isn't settled in HSE06.", "r²SCAN": 6.12, "DD-RSH-CAM": 7.22}, {"member": "Ta", "r²SCAN": 2.76, "HSE06": 2.85, "DD-RSH-CAM": 3.48}, {"member": "W", "note": "HSE06 isn't given the part of the larger supercell's change that it has already gained.", "r²SCAN": 3.51, "HSE06": 3.61, "DD-RSH-CAM": 4.39}, {"member": "Re", "r²SCAN": 3.76, "HSE06": 3.9, "DD-RSH-CAM": 4.54}, {"member": "Ir", "r²SCAN": 4.49, "HSE06": 4.65, "DD-RSH-CAM": 5.48}, {"member": "Pt", "r²SCAN": 5.21, "HSE06": 5.55, "DD-RSH-CAM": 6.41}, {"member": "Au", "r²SCAN": 5.91, "HSE06": 6.23, "DD-RSH-CAM": 6.72}, {"member": "Pb", "note": "It rests on a trapped carrier's orbital in r²SCAN. It isn't settled in HSE06.", "r²SCAN": 6.19, "DD-RSH-CAM": 7.27}, {"member": "Bi", "note": "It isn't settled in r²SCAN.", "HSE06": 4.66, "DD-RSH-CAM": 5.11}], "agreement": {"margin": 0.05, "all methods": {"on_each_member's_sign": {"agree": 41, "disagree": 0}, "on_each_pair's_order": {"agree": 660, "disagree": 55, "too_close_to_tell": 46}}, "HSE06 against DD-RSH-CAM": {"on_each_member's_sign": {"agree": 37, "disagree": 0}, "on_each_pair's_order": {"agree": 590, "disagree": 34, "too_close_to_tell": 42}, "mean_difference": -0.656, "mean_absolute_difference_as_percent_of_the_mean_size": 11.0, "mean_absolute_difference_in_changes_between_members_as_percent_of_their_mean_size": 22.0}, "r²SCAN against DD-RSH-CAM": {"on_each_member's_sign": {"agree": 26, "disagree": 0}, "on_each_pair's_order": {"agree": 278, "disagree": 33, "too_close_to_tell": 14}, "mean_difference": -0.953, "mean_absolute_difference_as_percent_of_the_mean_size": 16.3, "mean_absolute_difference_in_changes_between_members_as_percent_of_their_mean_size": 27.4}}}, {"quantity": "the acceptor level, at which it turns negative, in eV above the valence-band top", "methods_and_checks": ["Each member is one guest atom in a supercell at one k-point, corrected for the cell's size, and usually by a larger cell in r²SCAN, which in narrow gaps has four. With VASP its structures were searched for in PBEsol and relaxed in r²SCAN, with rVV10 where that is named. The hybrids HSE06 and DD-RSH-CAM, in our DFT code, start mainly from those and from each other's, and r²SCAN's levels are set against HSE06's band edges, so the three aren't independent. Spin–orbit coupling is left out. Where an element has several sites, members may be on different ones. A value that isn't settled is left out, and the members' own records have further doubts. On 104 measured levels r²SCAN was 14% of the gap off on average, which passed our mark. It missed on 3d metals on a site and in Ge. On 105 measured levels HSE06 was 13% of the gap off on average, which passed our mark. It missed on 3d metals on a site, on interstitials and in Ge. On 98 measured levels DD-RSH-CAM was 16% of the gap off on average, which passed our mark. It missed on 3d metals on a site, on interstitials, in Ge, on single acceptors, on interstitial hydrogen and on 3d metals. The tests of the method as it's run here weren't blind: the calculation, and our rules for which values count, were refined after results on those cases had been seen, though nothing was fitted to them. In earlier blind tests against measurement, all three passed our mark on hydrogen and missed it on single donors, and r²SCAN passed it on 3d metals and missed it on single acceptors. A level in the gap is never negative, so the tally of signs says nothing here."], "members": [{"member": "Li", "note": "It is (+1/−1) in HSE06.", "r²SCAN": 1.71, "HSE06": 1.77, "DD-RSH-CAM": 2.78}, {"member": "Be", "note": "It isn't settled in r²SCAN.", "HSE06": 1.34, "DD-RSH-CAM": 2.45}, {"member": "B", "note": "It rests on a trapped carrier's orbital in r²SCAN.", "r²SCAN": 1.69, "HSE06": 1.05, "DD-RSH-CAM": 2.18}, {"member": "C", "note": "It is (0/−2) in each method.", "r²SCAN": 5.24, "HSE06": 5.19, "DD-RSH-CAM": 6.2}, {"member": "Na", "note": "It isn't settled in r²SCAN and HSE06.", "DD-RSH-CAM": 3.0}, {"member": "Mg", "note": "It isn't settled in r²SCAN.", "HSE06": 1.17, "DD-RSH-CAM": 2.29}, {"member": "Al", "note": "It rests on a trapped carrier's orbital in r²SCAN.", "r²SCAN": 1.42, "HSE06": 0.74, "DD-RSH-CAM": 1.83}, {"member": "P", "note": "It is (+1/−1) in each method.", "r²SCAN": 4.72, "HSE06": 4.67, "DD-RSH-CAM": 5.79}, {"member": "K", "note": "It is (+1/−1) in HSE06. In DD-RSH-CAM a state came from a start with a further trapped hole, which r²SCAN wasn't given. It was also given starting structures that our other runs suggested, which other members may have lacked.", "r²SCAN": 1.84, "HSE06": 1.7, "DD-RSH-CAM": 2.99}, {"member": "Ca", "note": "It isn't settled in r²SCAN. In DD-RSH-CAM a state came from a start with a further trapped hole, which r²SCAN wasn't given.", "HSE06": 1.49, "DD-RSH-CAM": 2.57}, {"member": "Sc", "note": "It rests on a trapped carrier's orbital in r²SCAN.", "r²SCAN": 1.39, "HSE06": 0.8, "DD-RSH-CAM": 1.91}, {"member": "Ti", "note": "It isn't settled in HSE06.", "r²SCAN": 4.66, "DD-RSH-CAM": 5.01}, {"member": "V", "r²SCAN": 3.64, "HSE06": 3.29, "DD-RSH-CAM": 3.63}, {"member": "Cr", "r²SCAN": 3.73, "HSE06": 3.29, "DD-RSH-CAM": 3.5}, {"member": "Mn", "note": "It isn't settled in DD-RSH-CAM.", "r²SCAN": 2.67, "HSE06": 2.12}, {"member": "Fe", "r²SCAN": 1.74, "HSE06": 1.1, "DD-RSH-CAM": 1.85}, {"member": "Co", "r²SCAN": 1.97, "HSE06": 1.29, "DD-RSH-CAM": 2.04}, {"member": "Ni", "r²SCAN": 1.55, "HSE06": 1.08, "DD-RSH-CAM": 1.99}, {"member": "Cu", "r²SCAN": 1.68, "HSE06": 1.13, "DD-RSH-CAM": 2.63}, {"member": "Zn", "note": "It isn't settled in r²SCAN.", "HSE06": 1.25, "DD-RSH-CAM": 2.33}, {"member": "Ga", "note": "It rests on a trapped carrier's orbital in r²SCAN.", "r²SCAN": 1.42, "HSE06": 0.76, "DD-RSH-CAM": 1.86}, {"member": "Ge", "note": "It is (0/−2) in r²SCAN and DD-RSH-CAM. It isn't settled in HSE06.", "r²SCAN": 5.28, "DD-RSH-CAM": 6.56}, {"member": "As", "note": "It is (+1/−1) in each method.", "r²SCAN": 3.63, "HSE06": 3.65, "DD-RSH-CAM": 4.87}, {"member": "Sr", "note": "It isn't settled in r²SCAN. In HSE06 and DD-RSH-CAM a state came from a start with a further trapped hole, which r²SCAN wasn't given.", "HSE06": 1.74, "DD-RSH-CAM": 2.94}, {"member": "Y", "note": "It rests on a trapped carrier's orbital in r²SCAN.", "r²SCAN": 1.63, "HSE06": 1.0, "DD-RSH-CAM": 2.12}, {"member": "Zr", "note": "It is (0/−2) in r²SCAN. It isn't settled in HSE06.", "r²SCAN": 5.47, "DD-RSH-CAM": 6.62}, {"member": "Nb", "r²SCAN": 4.82, "HSE06": 4.68, "DD-RSH-CAM": 5.57}, {"member": "Mo", "note": "HSE06 isn't given the part of the larger supercell's change that it has already gained.", "r²SCAN": 4.97, "HSE06": 4.81, "DD-RSH-CAM": 5.65}, {"member": "Ru", "r²SCAN": 3.77, "HSE06": 3.57, "DD-RSH-CAM": 4.29}, {"member": "Rh", "r²SCAN": 3.06, "HSE06": 2.75, "DD-RSH-CAM": 3.49}, {"member": "Pd", "r²SCAN": 2.12, "HSE06": 1.81, "DD-RSH-CAM": 2.47}, {"member": "Ag", "r²SCAN": 1.77, "HSE06": 1.46, "DD-RSH-CAM": 2.34}, {"member": "Cd", "note": "It isn't settled in r²SCAN.", "HSE06": 1.26, "DD-RSH-CAM": 2.32}, {"member": "In", "note": "It rests on a trapped carrier's orbital in r²SCAN.", "r²SCAN": 1.45, "HSE06": 0.81, "DD-RSH-CAM": 1.92}, {"member": "Sn", "note": "It is (0/−2) in r²SCAN and DD-RSH-CAM. It isn't settled in HSE06.", "r²SCAN": 4.74, "DD-RSH-CAM": 5.88}, {"member": "Sb", "note": "It rests on a trapped carrier's orbital in r²SCAN.", "r²SCAN": 3.56, "HSE06": 3.26, "DD-RSH-CAM": 4.42}, {"member": "Ba", "r²SCAN": 2.0, "HSE06": 1.83, "DD-RSH-CAM": 3.04}, {"member": "La", "r²SCAN": 2.06, "HSE06": 1.89, "DD-RSH-CAM": 3.03}, {"member": "Ce", "r²SCAN": 3.78, "HSE06": 3.4, "DD-RSH-CAM": 4.38}, {"member": "Gd", "note": "It rests on a trapped carrier's orbital in r²SCAN. Its 4f electrons are held in the core.", "r²SCAN": 1.68, "HSE06": 1.06, "DD-RSH-CAM": 2.18}, {"member": "Er", "note": "It rests on a trapped carrier's orbital in r²SCAN. Its 4f electrons are held in the core.", "r²SCAN": 1.52, "HSE06": 0.94, "DD-RSH-CAM": 2.09}, {"member": "Hf", "note": "It is (0/−2) in r²SCAN and DD-RSH-CAM. It isn't settled in HSE06.", "r²SCAN": 5.47, "DD-RSH-CAM": 6.56}, {"member": "Ta", "note": "It is (0/−2) in r²SCAN and HSE06.", "r²SCAN": 5.09, "HSE06": 5.11, "DD-RSH-CAM": 6.24}, {"member": "W", "note": "It is (0/−2) in DD-RSH-CAM. HSE06 isn't given the part of the larger supercell's change that it has already gained.", "r²SCAN": 4.78, "HSE06": 4.92, "DD-RSH-CAM": 6.23}, {"member": "Re", "note": "It is (0/−2) in r²SCAN.", "r²SCAN": 4.55, "HSE06": 4.49, "DD-RSH-CAM": 5.43}, {"member": "Ir", "r²SCAN": 3.49, "HSE06": 3.29, "DD-RSH-CAM": 4.15}, {"member": "Pt", "r²SCAN": 2.59, "HSE06": 2.4, "DD-RSH-CAM": 3.19}, {"member": "Au", "r²SCAN": 2.04, "HSE06": 1.76, "DD-RSH-CAM": 2.57}, {"member": "Pb", "note": "It is (0/−2) in r²SCAN and DD-RSH-CAM. It isn't settled in HSE06.", "r²SCAN": 3.74, "DD-RSH-CAM": 4.92}, {"member": "Bi", "note": "It rests on a trapped carrier's orbital in r²SCAN.", "r²SCAN": 2.77, "HSE06": 2.48, "DD-RSH-CAM": 3.57}], "agreement": {"margin": 0.05, "all methods": {"on_each_member's_sign": {"agree": 49, "disagree": 0}, "on_each_pair's_order": {"agree": 1006, "disagree": 55, "too_close_to_tell": 67}}, "r²SCAN against DD-RSH-CAM": {"on_each_member's_sign": {"agree": 42, "disagree": 0}, "on_each_pair's_order": {"agree": 771, "disagree": 42, "too_close_to_tell": 48}, "mean_difference": -0.708, "mean_absolute_difference_as_percent_of_the_mean_size": 18.9, "mean_absolute_difference_in_changes_between_members_as_percent_of_their_mean_size": 23.3}, "HSE06 against DD-RSH-CAM": {"on_each_member's_sign": {"agree": 42, "disagree": 0}, "on_each_pair's_order": {"agree": 779, "disagree": 29, "too_close_to_tell": 53}, "mean_difference": -0.996, "mean_absolute_difference_as_percent_of_the_mean_size": 30.0, "mean_absolute_difference_in_changes_between_members_as_percent_of_their_mean_size": 16.6}}}, {"quantity": "formation energy from the elements at 0 K, with the Fermi level in mid-gap, in eV", "methods_and_checks": ["The guest comes from its element at 0 K, and any atom that it replaces returns to its own, so no compound limits their chemical potentials. The Fermi level is in the middle of HSE06's gap, and each method has its own lowest charge there. The elements have r²SCAN's structures and magnetic orders in each method, but for weak moments and moves worth under 0.05 eV, and any change that r²SCAN found in a larger supercell is added in each. Unless it's noted otherwise, the r²SCAN and rev-vdW-DF2 values are VASP's, shifted by our DFT code's difference from it on single points in r²SCAN. The HSE06 value comes from the same code and supercells as its levels, with no dispersion forces. The rev-vdW-DF2 value comes from single points in VASP on r²SCAN's structures and spins, at each charge within 0.5 eV of the lowest in r²SCAN. HSE06's and rev-vdW-DF2's formation energies haven't been checked against measurements."], "members": [{"member": "Li", "note": "The charge in mid-gap is −2 in r²SCAN, −3 in HSE06.", "r²SCAN": 5.51, "HSE06": 5.76}, {"member": "Be", "r²SCAN": 1.84, "HSE06": 1.84, "rev-vdW-DF2": 1.38}, {"member": "B", "r²SCAN": 1.55, "HSE06": 1.44, "rev-vdW-DF2": 1.09}, {"member": "C", "r²SCAN": 6.22, "HSE06": 6.02, "rev-vdW-DF2": 5.47}, {"member": "Na", "r²SCAN": 7.37}, {"member": "Mg", "r²SCAN": 2.51, "HSE06": 2.63, "rev-vdW-DF2": 2.15}, {"member": "Al", "r²SCAN": -0.29, "HSE06": -0.23, "rev-vdW-DF2": -0.37}, {"member": "P", "r²SCAN": 3.04, "HSE06": 2.95, "rev-vdW-DF2": 3.07}, {"member": "K", "note": "In DD-RSH-CAM a state came from a start with a further trapped hole, which r²SCAN wasn't given. It was also given starting structures that our other runs suggested, which other members may have lacked.", "r²SCAN": 8.45, "HSE06": 8.87, "rev-vdW-DF2": 7.7}, {"member": "Ca", "note": "In DD-RSH-CAM a state came from a start with a further trapped hole, which r²SCAN wasn't given.", "r²SCAN": 3.67, "HSE06": 3.84, "rev-vdW-DF2": 3.06}, {"member": "Sc", "note": "HSE06's value rests on elemental Sc, and a hybrid is poorly suited to a metal with partly filled d bands.", "r²SCAN": 0.13, "HSE06": 0.07, "rev-vdW-DF2": -0.06}, {"member": "Ti", "r²SCAN": 0.12, "rev-vdW-DF2": 0.12}, {"member": "V", "note": "The charge in mid-gap is 0 in r²SCAN, −1 in HSE06, 0 in rev-vdW-DF2. HSE06's value rests on elemental V, and a hybrid is poorly suited to a metal with partly filled d bands.", "r²SCAN": 1.82, "HSE06": 1.4, "rev-vdW-DF2": 1.97}, {"member": "Cr", "note": "The charge in mid-gap is 0 in r²SCAN, −1 in HSE06, 0 in rev-vdW-DF2. HSE06's value rests on elemental Cr, and a hybrid is poorly suited to a magnetic metal.", "r²SCAN": 3.06, "HSE06": 3.24, "rev-vdW-DF2": 3.1}, {"member": "Mn", "note": "HSE06's value rests on elemental Mn, and a hybrid is poorly suited to a magnetic metal.", "r²SCAN": 3.52, "HSE06": 3.26, "rev-vdW-DF2": 3.71}, {"member": "Fe", "note": "HSE06's value rests on elemental Fe, and a hybrid is poorly suited to a magnetic metal.", "r²SCAN": 3.93, "HSE06": 3.36, "rev-vdW-DF2": 4.21}, {"member": "Co", "note": "HSE06's value rests on elemental Co, and a hybrid is poorly suited to a magnetic metal.", "r²SCAN": 4.95, "HSE06": 4.25, "rev-vdW-DF2": 5.26}, {"member": "Ni", "note": "HSE06's value rests on elemental Ni, and a hybrid is poorly suited to a magnetic metal.", "r²SCAN": 5.49, "HSE06": 5.05, "rev-vdW-DF2": 5.68}, {"member": "Cu", "r²SCAN": 6.79, "HSE06": 6.52, "rev-vdW-DF2": 6.47}, {"member": "Zn", "r²SCAN": 4.46, "HSE06": 4.45, "rev-vdW-DF2": 4.13}, {"member": "Ga", "r²SCAN": 2.28, "HSE06": 2.26, "rev-vdW-DF2": 2.12}, {"member": "Ge", "r²SCAN": 3.04, "rev-vdW-DF2": 3.01}, {"member": "As", "r²SCAN": 6.06, "HSE06": 5.95, "rev-vdW-DF2": 6.01}, {"member": "Sr", "note": "In HSE06 and DD-RSH-CAM a state came from a start with a further trapped hole, which r²SCAN wasn't given.", "HSE06": 5.16}, {"member": "Y", "note": "HSE06's value rests on elemental Y, and a hybrid is poorly suited to a metal with partly filled d bands.", "r²SCAN": 1.25, "HSE06": 1.28, "rev-vdW-DF2": 1.01}, {"member": "Zr", "r²SCAN": 0.56, "rev-vdW-DF2": 0.58}, {"member": "Nb", "note": "The charge in mid-gap is +1 in r²SCAN, 0 in HSE06, +1 in rev-vdW-DF2. HSE06's value rests on elemental Nb, and a hybrid is poorly suited to a metal with partly filled d bands.", "r²SCAN": 2.92, "HSE06": 2.83, "rev-vdW-DF2": 2.96}, {"member": "Mo", "note": "HSE06's value rests on elemental Mo, and a hybrid is poorly suited to a metal with partly filled d bands. HSE06 isn't given the part of the larger supercell's change that it has already gained.", "r²SCAN": 4.62, "HSE06": 4.55, "rev-vdW-DF2": 4.76}, {"member": "Ru", "note": "HSE06's value rests on elemental Ru, and a hybrid is poorly suited to a metal with partly filled d bands.", "r²SCAN": 7.01, "HSE06": 6.67, "rev-vdW-DF2": 6.9}, {"member": "Rh", "note": "HSE06's value rests on elemental Rh, and a hybrid is poorly suited to a metal with partly filled d bands.", "r²SCAN": 7.81, "HSE06": 7.31, "rev-vdW-DF2": 7.56}, {"member": "Pd", "note": "HSE06's value rests on elemental Pd, and a hybrid is poorly suited to a metal with partly filled d bands.", "r²SCAN": 8.37, "HSE06": 8.24, "rev-vdW-DF2": 7.93}, {"member": "Ag", "r²SCAN": 9.09, "HSE06": 9.25, "rev-vdW-DF2": 8.44}, {"member": "Cd", "r²SCAN": 6.46, "HSE06": 6.55, "rev-vdW-DF2": 5.99}, {"member": "In", "r²SCAN": 4.38, "HSE06": 4.5, "rev-vdW-DF2": 4.23}, {"member": "Sn", "r²SCAN": 4.65, "rev-vdW-DF2": 4.46}, {"member": "Sb", "note": "The charge in mid-gap is 0 in r²SCAN, −1 in HSE06.", "r²SCAN": 6.66, "HSE06": 6.94}, {"member": "Ba", "r²SCAN": 5.7, "rev-vdW-DF2": 4.99}, {"member": "La", "note": "HSE06's value rests on elemental La, and a hybrid is poorly suited to a metal with partly filled d bands.", "r²SCAN": 2.61, "HSE06": 2.72, "rev-vdW-DF2": 2.28}, {"member": "Ce", "note": "HSE06's value rests on elemental Ce, and a hybrid is poorly suited to a metal with partly filled d bands.", "r²SCAN": 2.07, "HSE06": 1.74, "rev-vdW-DF2": 1.98}, {"member": "Gd", "note": "The 4f electrons of Gd are held in the core, in the metal too, which may move all these values alike by some tenths of an eV. Its 4f electrons are held in the core.", "r²SCAN": 1.74, "HSE06": 1.86, "rev-vdW-DF2": 1.58}, {"member": "Er", "note": "The shift of VASP's values is 0.25 eV upwards. The 4f electrons of Er are held in the core, in the metal too, which may move all these values alike by some tenths of an eV. Its 4f electrons are held in the core.", "r²SCAN": 1.2, "HSE06": 1.37, "rev-vdW-DF2": 1.12}, {"member": "Hf", "r²SCAN": 0.25, "rev-vdW-DF2": 0.35}, {"member": "Ta", "r²SCAN": 2.41, "rev-vdW-DF2": 2.52}, {"member": "W", "note": "HSE06's value rests on elemental W, and a hybrid is poorly suited to a metal with partly filled d bands. The shift of VASP's values is 0.22 eV downwards. HSE06 isn't given the part of the larger supercell's change that it has already gained.", "r²SCAN": 5.28, "HSE06": 5.3, "rev-vdW-DF2": 5.32}, {"member": "Re", "note": "HSE06's value rests on elemental Re, and a hybrid is poorly suited to a metal with partly filled d bands. The shift of VASP's values is 0.26 eV downwards.", "r²SCAN": 6.71, "HSE06": 6.57, "rev-vdW-DF2": 6.63}, {"member": "Ir", "note": "The charge in mid-gap is 0 in r²SCAN, −1 in HSE06, 0 in rev-vdW-DF2. HSE06's value rests on elemental Ir, and a hybrid is poorly suited to a metal with partly filled d bands.", "r²SCAN": 8.54, "HSE06": 8.41, "rev-vdW-DF2": 8.3}, {"member": "Pt", "note": "HSE06's value rests on elemental Pt, and a hybrid is poorly suited to a metal with partly filled d bands.", "r²SCAN": 8.76, "HSE06": 8.57, "rev-vdW-DF2": 8.32}, {"member": "Au", "note": "The charge in mid-gap is −1 in r²SCAN, −2 in HSE06, −1 in rev-vdW-DF2.", "r²SCAN": 9.59, "HSE06": 9.73, "rev-vdW-DF2": 8.91}, {"member": "Pb", "r²SCAN": 7.33, "rev-vdW-DF2": 7.07}, {"member": "Bi", "r²SCAN": 7.44, "HSE06": 7.56, "rev-vdW-DF2": 6.85}], "agreement": {"margin": 0.1, "all methods": {"on_each_member's_sign": {"agree": 47, "disagree": 0, "too_close_to_tell": 1}, "on_each_pair's_order": {"agree": 1052, "disagree": 22, "too_close_to_tell": 38}}, "rev-vdW-DF2 against r²SCAN": {"on_each_member's_sign": {"agree": 45, "disagree": 0, "too_close_to_tell": 1}, "on_each_pair's_order": {"agree": 997, "disagree": 8, "too_close_to_tell": 30}, "mean_difference": -0.197, "mean_absolute_difference_as_percent_of_the_mean_size": 6.2, "mean_absolute_difference_in_changes_between_members_as_percent_of_their_mean_size": 10.2}, "HSE06 against r²SCAN": {"on_each_member's_sign": {"agree": 39, "disagree": 0, "too_close_to_tell": 1}, "on_each_pair's_order": {"agree": 746, "disagree": 10, "too_close_to_tell": 24}, "mean_difference": -0.0655, "mean_absolute_difference_as_percent_of_the_mean_size": 4.1, "mean_absolute_difference_in_changes_between_members_as_percent_of_their_mean_size": 8.8}}}, {"quantity": "its charge with the Fermi level in mid-gap", "methods_and_checks": ["Each member is one guest atom in a supercell at one k-point, corrected for the cell's size, and usually by a larger cell in r²SCAN, which in narrow gaps has four. With VASP its structures were searched for in PBEsol and relaxed in r²SCAN, with rVV10 where that is named. The hybrids HSE06 and DD-RSH-CAM, in our DFT code, start mainly from those and from each other's, and r²SCAN's levels are set against HSE06's band edges, so the three aren't independent. Spin–orbit coupling is left out. Where an element has several sites, members may be on different ones. A value that isn't settled is left out, and the members' own records have further doubts. On 104 measured levels r²SCAN was 14% of the gap off on average, which passed our mark. It missed on 3d metals on a site and in Ge. On 105 measured levels HSE06 was 13% of the gap off on average, which passed our mark. It missed on 3d metals on a site, on interstitials and in Ge. On 98 measured levels DD-RSH-CAM was 16% of the gap off on average, which passed our mark. It missed on 3d metals on a site, on interstitials, in Ge, on single acceptors, on interstitial hydrogen and on 3d metals. The tests of the method as it's run here weren't blind: the calculation, and our rules for which values count, were refined after results on those cases had been seen, though nothing was fitted to them. In earlier blind tests against measurement, all three passed our mark on hydrogen and missed it on single donors, and r²SCAN passed it on 3d metals and missed it on single acceptors. In the tallies, a charge of 0 or two equal charges count as too close to tell."], "members": [{"member": "Li", "r²SCAN": -2.0, "HSE06": -3.0, "DD-RSH-CAM": -2.0}, {"member": "Be", "r²SCAN": -2.0, "HSE06": -2.0}, {"member": "B", "r²SCAN": -1.0, "HSE06": -1.0, "DD-RSH-CAM": -1.0}, {"member": "C", "r²SCAN": 0.0, "HSE06": 0.0, "DD-RSH-CAM": 0.0}, {"member": "Na", "r²SCAN": -2.0}, {"member": "Mg", "r²SCAN": -2.0, "HSE06": -2.0, "DD-RSH-CAM": -2.0}, {"member": "Al", "r²SCAN": -1.0, "HSE06": -1.0, "DD-RSH-CAM": -1.0}, {"member": "P", "r²SCAN": 1.0, "HSE06": 1.0, "DD-RSH-CAM": 1.0}, {"member": "K", "note": "In DD-RSH-CAM a state came from a start with a further trapped hole, which r²SCAN wasn't given. It was also given starting structures that our other runs suggested, which other members may have lacked.", "r²SCAN": -2.0, "HSE06": -2.0, "DD-RSH-CAM": -2.0}, {"member": "Ca", "note": "In DD-RSH-CAM a state came from a start with a further trapped hole, which r²SCAN wasn't given.", "r²SCAN": -2.0, "HSE06": -2.0}, {"member": "Sc", "r²SCAN": -1.0, "HSE06": -1.0, "DD-RSH-CAM": -1.0}, {"member": "Ti", "r²SCAN": 0.0}, {"member": "V", "r²SCAN": 0.0, "HSE06": -1.0, "DD-RSH-CAM": -1.0}, {"member": "Cr", "r²SCAN": 0.0, "HSE06": -1.0, "DD-RSH-CAM": -1.0}, {"member": "Mn", "r²SCAN": -1.0, "HSE06": -1.0}, {"member": "Fe", "r²SCAN": -1.0, "HSE06": -1.0, "DD-RSH-CAM": -1.0}, {"member": "Co", "r²SCAN": -1.0, "HSE06": -1.0, "DD-RSH-CAM": -1.0}, {"member": "Ni", "r²SCAN": -1.0, "HSE06": -1.0, "DD-RSH-CAM": -1.0}, {"member": "Cu", "r²SCAN": -2.0, "HSE06": -2.0, "DD-RSH-CAM": -2.0}, {"member": "Zn", "r²SCAN": -2.0, "HSE06": -2.0, "DD-RSH-CAM": -2.0}, {"member": "Ga", "r²SCAN": -1.0, "HSE06": -1.0, "DD-RSH-CAM": -1.0}, {"member": "Ge", "r²SCAN": 0.0, "DD-RSH-CAM": 0.0}, {"member": "As", "r²SCAN": 1.0, "HSE06": 1.0, "DD-RSH-CAM": 1.0}, {"member": "Sr", "note": "In HSE06 and DD-RSH-CAM a state came from a start with a further trapped hole, which r²SCAN wasn't given.", "HSE06": -2.0, "DD-RSH-CAM": -2.0}, {"member": "Y", "r²SCAN": -1.0, "HSE06": -1.0, "DD-RSH-CAM": -1.0}, {"member": "Zr", "r²SCAN": 0.0, "DD-RSH-CAM": 0.0}, {"member": "Nb", "r²SCAN": 1.0, "HSE06": 0.0, "DD-RSH-CAM": 0.0}, {"member": "Mo", "note": "HSE06 isn't given the part of the larger supercell's change that it has already gained.", "r²SCAN": 0.0, "HSE06": 0.0, "DD-RSH-CAM": 0.0}, {"member": "Ru", "r²SCAN": 0.0, "HSE06": 0.0, "DD-RSH-CAM": 0.0}, {"member": "Rh", "r²SCAN": -1.0, "HSE06": -1.0, "DD-RSH-CAM": -1.0}, {"member": "Pd", "r²SCAN": -1.0, "HSE06": -1.0, "DD-RSH-CAM": -1.0}, {"member": "Ag", "r²SCAN": -2.0, "HSE06": -2.0, "DD-RSH-CAM": -2.0}, {"member": "Cd", "r²SCAN": -2.0, "HSE06": -2.0, "DD-RSH-CAM": -2.0}, {"member": "In", "r²SCAN": -1.0, "HSE06": -1.0, "DD-RSH-CAM": -1.0}, {"member": "Sn", "r²SCAN": 0.0, "DD-RSH-CAM": 0.0}, {"member": "Sb", "r²SCAN": 0.0, "HSE06": -1.0, "DD-RSH-CAM": 1.0}, {"member": "Ba", "r²SCAN": -2.0}, {"member": "La", "r²SCAN": -1.0, "HSE06": -1.0, "DD-RSH-CAM": -1.0}, {"member": "Ce", "r²SCAN": 0.0, "HSE06": 0.0, "DD-RSH-CAM": 0.0}, {"member": "Gd", "note": "Its 4f electrons are held in the core.", "r²SCAN": -1.0, "HSE06": -1.0, "DD-RSH-CAM": -1.0}, {"member": "Er", "note": "Its 4f electrons are held in the core.", "r²SCAN": -1.0, "HSE06": -1.0, "DD-RSH-CAM": -1.0}, {"member": "Hf", "r²SCAN": 0.0, "DD-RSH-CAM": 0.0}, {"member": "Ta", "r²SCAN": 1.0}, {"member": "W", "note": "HSE06 isn't given the part of the larger supercell's change that it has already gained.", "r²SCAN": 0.0, "HSE06": 0.0, "DD-RSH-CAM": 0.0}, {"member": "Re", "r²SCAN": 0.0, "HSE06": 0.0, "DD-RSH-CAM": 0.0}, {"member": "Ir", "r²SCAN": 0.0, "HSE06": -1.0, "DD-RSH-CAM": 0.0}, {"member": "Pt", "r²SCAN": -1.0, "HSE06": -1.0, "DD-RSH-CAM": -1.0}, {"member": "Au", "r²SCAN": -1.0, "HSE06": -2.0, "DD-RSH-CAM": -1.0}, {"member": "Pb", "r²SCAN": 0.0, "DD-RSH-CAM": 0.0}, {"member": "Bi", "r²SCAN": -1.0, "HSE06": -1.0, "DD-RSH-CAM": -1.0}], "agreement": {"all methods": {"on_each_member's_sign": {"agree": 30, "disagree": 1, "too_close_to_tell": 15}, "on_each_pair's_order": {"agree": 614, "disagree": 7, "too_close_to_tell": 391}}, "DD-RSH-CAM against r²SCAN": {"on_each_member's_sign": {"agree": 26, "disagree": 0, "too_close_to_tell": 16}, "on_each_pair's_order": {"agree": 547, "disagree": 1, "too_close_to_tell": 313}, "mean_difference": -0.0476, "mean_absolute_difference_as_percent_of_the_mean_size": 11.8, "mean_absolute_difference_in_changes_between_members_as_percent_of_their_mean_size": 19.9}, "HSE06 against r²SCAN": {"on_each_member's_sign": {"agree": 29, "disagree": 0, "too_close_to_tell": 11}, "on_each_pair's_order": {"agree": 461, "disagree": 0, "too_close_to_tell": 319}, "mean_difference": -0.175, "mean_absolute_difference_as_percent_of_the_mean_size": 17.9, "mean_absolute_difference_in_changes_between_members_as_percent_of_their_mean_size": 31.2}}}, {"quantity": "the distance from the guest to its nearest atom at that charge, in Å", "methods_and_checks": ["It is VASP's, in the first supercell, after a search in PBEsol, and wasn't checked against measurement. Each functional relaxes from the last one's structure, and stops once it's predicted to gain under 8 meV more (16 in r²SCAN, after its first step), so distances may be a few hundredths of an Å off its own minimum, or still the last one's."], "members": [{"member": "Li", "r²SCAN": 1.74}, {"member": "Be", "r²SCAN": 1.59}, {"member": "B", "r²SCAN": 1.48}, {"member": "C", "r²SCAN": 1.44}, {"member": "Na", "r²SCAN": 1.98}, {"member": "Mg", "r²SCAN": 1.84}, {"member": "Al", "r²SCAN": 1.71}, {"member": "P", "r²SCAN": 1.56}, {"member": "K", "note": "In DD-RSH-CAM a state came from a start with a further trapped hole, which r²SCAN wasn't given. It was also given starting structures that our other runs suggested, which other members may have lacked.", "r²SCAN": 2.32}, {"member": "Ca", "note": "In DD-RSH-CAM a state came from a start with a further trapped hole, which r²SCAN wasn't given.", "r²SCAN": 2.08}, {"member": "Sc", "r²SCAN": 1.92}, {"member": "Ti", "r²SCAN": 1.8}, {"member": "V", "r²SCAN": 1.77}, {"member": "Cr", "r²SCAN": 1.74}, {"member": "Mn", "r²SCAN": 1.83}, {"member": "Fe", "r²SCAN": 1.83}, {"member": "Co", "r²SCAN": 1.8}, {"member": "Ni", "r²SCAN": 1.79}, {"member": "Cu", "r²SCAN": 1.85}, {"member": "Zn", "r²SCAN": 1.89}, {"member": "Ga", "r²SCAN": 1.81}, {"member": "Ge", "r²SCAN": 1.76}, {"member": "As", "r²SCAN": 1.72}, {"member": "Y", "r²SCAN": 2.05}, {"member": "Zr", "r²SCAN": 1.94}, {"member": "Nb", "r²SCAN": 1.86}, {"member": "Mo", "note": "HSE06 isn't given the part of the larger supercell's change that it has already gained.", "r²SCAN": 1.87}, {"member": "Ru", "r²SCAN": 1.84}, {"member": "Rh", "r²SCAN": 1.99}, {"member": "Pd", "r²SCAN": 1.97}, {"member": "Ag", "r²SCAN": 2.01}, {"member": "Cd", "r²SCAN": 2.06}, {"member": "In", "r²SCAN": 1.96}, {"member": "Sn", "r²SCAN": 1.91}, {"member": "Sb", "r²SCAN": 1.99}, {"member": "Ba", "r²SCAN": 2.33}, {"member": "La", "r²SCAN": 2.16}, {"member": "Ce", "r²SCAN": 2.06}, {"member": "Gd", "note": "Its 4f electrons are held in the core.", "r²SCAN": 2.09}, {"member": "Er", "note": "Its 4f electrons are held in the core.", "r²SCAN": 2.03}, {"member": "Hf", "r²SCAN": 1.92}, {"member": "Ta", "r²SCAN": 1.86}, {"member": "W", "note": "HSE06 isn't given the part of the larger supercell's change that it has already gained.", "r²SCAN": 1.88}, {"member": "Re", "r²SCAN": 1.85}, {"member": "Ir", "r²SCAN": 1.92}, {"member": "Pt", "r²SCAN": 1.99}, {"member": "Au", "r²SCAN": 1.97}, {"member": "Pb", "r²SCAN": 2.0}, {"member": "Bi", "r²SCAN": 2.18}]}]}